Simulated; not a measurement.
{"material": "amorphous SiO₂/largely crystalline HfO₂ with an oxide layer of 50% Dy and 50% Ta", "family": "dipole layers between amorphous silica and largely crystalline hafnia", "design": {"dopant": "Ta", "codopant": "Dy", "share": 50}, "added_cations_1e14_per_cm2": {"Dy": 3.63, "Ta": 3.63}, "method": "Learned potentials made this structure. NEP89 quenched the two films, and PET-MAD relaxed them, and then, with every mass set to 25 u, melted the middle of the stack at 5000 K, held it at 3200 K for 4.5 ps, cooled it to 1400 K in 9 ps and then to 100 K, and relaxed it. r²SCAN in our DFT code at 500 eV (PAW, Γ point, dipole correction) then relaxed it for up to 12 steps, towards 0.12 eV/Å. Atoms tagged 0 stayed where the potentials put them, and those tagged 2 moved as one body. The undoped stacks' and crystalline oxides' values were calculated beforehand in our DFT code, with the same PAW files. A threshold shift is the vacuum step of a blank, which is the same stack with a layer of HfO₂, less this stack's. The learned potential is poor for open 4f shells, so it melted Y in place of Dy, and only the DFT relaxation tells the two apart. There Dy is trivalent, with its 4f electrons held in the core, so their levels are left out of the gap.", "check_against_measurements": "This method missed its check: for six elements, differences between mean shifts were 0.32 V off, where 0.25 was allowed and predicting no change gives 0.44. That supports a large change's direction, and not its size. The other quantities are unchecked. Measured with Dy alone, in other stacks: about −0.25 V from a 1 nm cap, of which an unknown share reached the interface (Van Elshocht et al., Journal of Vacuum Science and Technology B 27, 209, 2009).", "limits": "There is no silicon channel, gate metal or fixed charge, and the layer was put at the interface by hand. The potentials have no explicit long-range electrostatics. PET-MAD's energies favour large dipoles more than r²SCAN's do, so it probably exaggerates differences between layers. The slab's free faces can set its gap. The melt's height is fixed by an assumed volume for each oxide, which the added thickness mostly repeats.", "note": "This is one small glass. Its step scatters from glass to glass by 0.6 to 1.2 V, depending on the layer, so only the mean of many is a prediction. A state's shares are as our DFT code divides it among the atoms, and another division would give other shares.", "caution": "Some of these results are doubtful; see the notes after them.", "zero_of_the_shifts": "The blank only adds HfO₂ to HfO₂, which should shift nothing, yet its vacuum step lies 0.26 ± 0.05 V from that of the stack with no layer, for an unknown cause. So the zero of these shifts is unsure by about that much, and those from the blank were mostly more negative than the measured ones. This layer's mean shift is negative from the blank and positive from the stack with no layer, so the calculation doesn't show which way it moves a threshold.", "threshold_shift_of_all_cells_V": {"mean": -0.116, "standard_error": 0.074, "cells": 128, "mean_from_the_stack_with_no_layer": 0.149}, "r2SCAN": {"vacuum_step_hafnia_less_silica_eV": -1.012, "slab_gap_eV": 3.514, "highest_filled_state_shares": {"O": 0.95, "Si": 0.0, "Hf": 0.04, "Dy": 0.01, "Ta": 0.0}, "lowest_empty_state_shares": {"O": 0.37, "Si": 0.01, "Hf": 0.04, "Dy": 0.01, "Ta": 0.57}, "threshold_shift_V": -0.911, "largest_force_left_eV_per_angstrom": 0.099, "dopants": {"Dy": {"effective_coordination_number": 4.71, "oxygen_bond_angstrom": 2.239, "share_of_its_oxygens_on_Si": 0.17, "share_of_its_oxygens_on_Hf": 0.72}, "Ta": {"effective_coordination_number": 4.59, "oxygen_bond_angstrom": 1.907, "share_of_its_oxygens_on_Si": 0.24, "share_of_its_oxygens_on_Hf": 0.53}}, "Si_O_Si_bridges": 45, "oxygens_on_one_Si": 6, "O_O_bonds": 0}, "structure_from_the_learned_potentials": {"cell_angstrom": [10.5, 10.5, 29.0], "elements": "O O O O O Si O Si O O O O Si O Si O Si O Si O O O O Si O Si Si Si O Si O O O Si O Si Si O Si Si O O Si O O Si O Si O O O O O O O Si Si O O O O Si O O O O O O Si O O Si O O O O Hf O Hf Hf Hf Hf O O O O O O O Hf O O O O O O Hf O Hf Hf O O O O O O Hf O O O O Hf O Hf O O O Hf O Hf O O O O Hf O O O O O Hf Hf Hf O O Hf Hf O O Hf O Hf Hf Hf O Dy O O O O O O Ta O O O Ta Dy O Dy O O O Ta O Ta Dy O", "tags": "111010001010100110011111111010010001111111010010001100111010000001000010112111222221212221211121221211112122112121212222221122122212111112112112111111111111111111111111", "positions_angstrom": [[3.902, 1.832, 10.068], [2.291, 7.853, 9.758], [5.469, 7.919, 10.703], [7.817, 4.798, 7.771], [0.468, 4.16, 11.791], [1.522, 1.25, 6.02], [5.402, 3.393, 7.514], [4.64, 0.647, 6.152], [4.218, 1.377, 12.968], [2.52, 8.545, 5.2], [4.179, 4.722, 9.572], [1.077, 5.396, 6.501], [4.354, 0.558, 9.187], [9.558, 6.74, 7.732], [8.636, 4.002, 6.615], [9.559, 0.952, 9.129], [5.144, 9.364, 11.339], [3.071, 0.876, 5.906], [10.462, 2.067, 8.374], [3.659, 9.484, 11.882], [1.579, 8.19, 12.434], [7.629, 6.825, 9.497], [5.457, 10.361, 10.114], [9.985, 5.346, 11.208], [0.039, 1.381, 11.522], [1.13, 8.067, 10.888], [3.936, 2.242, 11.636], [1.106, 8.886, 5.918], [8.871, 5.39, 12.366], [4.436, 5.568, 5.519], [0.708, 10.421, 5.458], [0.798, 2.862, 9.552], [4.964, 9.688, 5.518], [10.241, 6.297, 6.313], [1.336, 2.779, 5.415], [7.764, 9.344, 12.292], [2.706, 9.121, 13.168], [8.435, 10.252, 11.134], [4.624, 4.931, 11.163], [9.86, 0.221, 10.557], [3.458, 8.353, 14.339], [9.391, 4.897, 9.783], [2.011, 4.146, 6.047], [0.302, 9.411, 10.462], [1.316, 8.785, 7.544], [4.153, 4.334, 7.999], [2.349, 2.668, 11.923], [5.995, 3.208, 5.99], [0.04, 7.7, 5.535], [4.352, 5.691, 7.14], [0.205, 6.743, 10.932], [8.457, 9.893, 13.656], [7.597, 3.036, 5.884], [9.241, 5.176, 5.646], [2.988, 10.225, 9.043], [0.906, 2.71, 11.145], [6.779, 6.988, 10.864], [9.753, 3.099, 7.356], [7.786, 7.772, 11.917], [5.626, 4.54, 5.125], [3.855, 8.33, 7.439], [4.02, 8.399, 5.81], [4.667, 7.1, 5.073], [5.421, 1.825, 5.386], [1.115, 1.322, 7.566], [4.971, 3.444, 11.734], [2.792, 3.655, 7.4], [5.012, 0.698, 7.736], [2.661, 8.774, 8.462], [3.067, 4.83, 5.005], [3.462, 5.502, 12.109], [8.626, 5.834, 8.701], [9.473, 1.009, 15.667], [4.402, 9.807, 17.905], [2.21, 2.061, 23.993], [7.673, 4.726, 18.638], [3.806, 6.42, 19.582], [3.547, 4.564, 18.866], [7.46, 8.458, 23.566], [2.208, 5.872, 22.471], [0.459, 8.46, 23.569], [0.46, 3.208, 23.568], [7.46, 6.985, 22.178], [6.066, 8.533, 19.821], [0.459, 9.71, 21.984], [0.521, 9.717, 19.061], [0.46, 1.737, 22.179], [5.711, 7.314, 23.992], [0.46, 4.46, 21.986], [3.845, 4.526, 16.836], [9.207, 9.752, 23.94], [4.134, 2.46, 17.831], [6.916, 6.978, 17.717], [2.585, 0.708, 20.225], [9.208, 2.061, 23.992], [9.659, 3.079, 19.808], [3.96, 8.458, 23.57], [7.458, 1.736, 22.178], [0.588, 6.305, 16.567], [5.709, 5.872, 22.47], [7.915, 9.863, 17.742], [1.256, 2.467, 14.877], [5.666, 6.024, 20.356], [5.608, 3.215, 20.319], [2.209, 7.312, 23.995], [8.839, 8.377, 19.894], [5.708, 0.623, 22.468], [9.209, 7.312, 23.994], [7.215, 1.653, 18.699], [2.0, 5.849, 20.445], [3.957, 4.458, 21.987], [0.396, 8.02, 20.035], [7.459, 9.709, 21.983], [0.012, 2.823, 16.377], [3.957, 9.708, 21.985], [0.348, 1.415, 17.738], [2.207, 9.753, 23.943], [2.209, 0.623, 22.469], [0.46, 6.986, 22.179], [9.209, 0.624, 22.467], [5.709, 2.062, 23.993], [5.709, 4.504, 23.945], [9.171, 0.622, 20.405], [1.033, 8.281, 16.389], [7.459, 3.208, 23.569], [3.96, 1.736, 22.18], [8.461, 2.768, 13.469], [3.959, 6.985, 22.182], [7.457, 4.459, 21.985], [2.206, 4.503, 23.946], [7.518, 3.154, 19.903], [9.21, 5.873, 22.47], [7.384, 6.896, 19.656], [3.713, 0.526, 15.775], [9.139, 6.42, 16.519], [4.116, 9.688, 19.844], [3.788, 2.747, 19.792], [9.209, 4.502, 23.942], [0.07, 5.093, 14.627], [7.502, 10.122, 19.654], [5.71, 9.754, 23.942], [0.498, 1.361, 19.722], [0.427, 4.684, 19.667], [3.959, 3.208, 23.57], [3.905, 6.701, 17.619], [3.268, 8.493, 16.444], [2.441, 5.669, 15.74], [6.597, 1.201, 15.232], [2.745, 8.205, 19.842], [3.607, 3.378, 14.971], [1.705, 3.052, 19.923], [7.406, 5.579, 14.748], [7.475, 5.446, 16.835], [0.532, 6.699, 18.57], [2.012, 0.007, 13.694], [8.713, 3.704, 15.998], [8.788, 4.602, 14.113], [2.249, 4.737, 13.757], [9.317, 5.903, 20.392], [9.968, 9.806, 17.145], [6.214, 9.743, 12.495], [5.73, 4.698, 16.536], [0.65, 4.342, 17.54], [8.173, 1.141, 14.397], [6.122, 5.588, 11.281], [2.984, 1.519, 14.477], [5.617, 1.003, 17.191], [5.611, 0.5, 20.348]]}, "structure_after_r2SCAN": {"cell_angstrom": [10.5, 10.5, 29.0], "elements": "O O O O O Si O Si O O O O Si O Si O Si O Si O O O O Si O Si Si Si O Si O O O Si O Si Si O Si Si O O Si O O Si O Si O O O O O O O Si Si O O O O Si O O O O O O Si O O Si O O O O Hf O Hf Hf Hf Hf O O O O O O O Hf O O O O O O Hf O Hf Hf O O O O O O Hf O O O O Hf O Hf O O O Hf O Hf O O O O Hf O O O O O Hf Hf Hf O O Hf Hf O O Hf O Hf Hf Hf O Dy O O O O O O Ta O O O Ta Dy O Dy O O O Ta O Ta Dy O", "tags": "111010001010100110011111111010010001111111010010001100111010000001000010112111222221212221211121221211112122112121212222221122122212111112112112111111111111111111111111", "positions_angstrom": [[3.836, 1.936, 9.947], [2.306, 7.841, 9.748], [5.56, 8.056, 10.585], [7.817, 4.798, 7.771], [0.472, 4.136, 11.769], [1.522, 1.25, 6.02], [5.402, 3.393, 7.514], [4.64, 0.647, 6.152], [4.289, 1.329, 12.789], [2.52, 8.545, 5.2], [4.162, 4.761, 9.549], [1.077, 5.396, 6.501], [4.335, 0.607, 9.178], [9.558, 6.74, 7.732], [8.636, 4.002, 6.615], [9.563, 0.944, 9.115], [5.187, 9.434, 11.339], [3.071, 0.876, 5.906], [10.462, 2.067, 8.374], [3.691, 9.413, 11.858], [1.581, 8.182, 12.426], [7.641, 6.834, 9.48], [5.436, 10.54, 10.194], [10.005, 5.338, 11.188], [0.076, 1.346, 11.5], [1.147, 8.052, 10.88], [3.949, 2.276, 11.532], [1.106, 8.886, 5.918], [8.886, 5.395, 12.331], [4.436, 5.568, 5.519], [0.708, 10.421, 5.458], [0.801, 2.859, 9.541], [4.964, 9.688, 5.518], [10.241, 6.297, 6.313], [1.336, 2.779, 5.415], [7.805, 9.333, 12.284], [2.758, 9.052, 13.155], [8.443, 10.247, 11.106], [4.601, 4.986, 11.13], [9.875, 0.2, 10.534], [3.552, 8.249, 14.271], [9.403, 4.892, 9.765], [2.011, 4.146, 6.047], [0.314, 9.391, 10.436], [1.316, 8.785, 7.544], [4.153, 4.334, 7.999], [2.369, 2.664, 11.892], [5.995, 3.208, 5.99], [0.04, 7.7, 5.535], [4.352, 5.691, 7.14], [0.226, 6.729, 10.904], [8.569, 9.838, 13.617], [7.597, 3.036, 5.884], [9.241, 5.176, 5.646], [3.003, 10.218, 9.058], [0.914, 2.695, 11.132], [6.787, 7.042, 10.831], [9.753, 3.099, 7.356], [7.802, 7.765, 11.906], [5.626, 4.54, 5.125], [3.855, 8.33, 7.439], [4.02, 8.399, 5.81], [4.667, 7.1, 5.073], [5.421, 1.825, 5.386], [1.115, 1.322, 7.566], [4.961, 3.49, 11.676], [2.792, 3.655, 7.4], [5.012, 0.698, 7.736], [2.661, 8.774, 8.462], [3.067, 4.83, 5.005], [3.427, 5.533, 12.059], [8.626, 5.834, 8.701], [9.67, 0.93, 15.578], [4.623, 9.68, 17.77], [2.434, 1.928, 23.868], [7.9, 4.594, 18.559], [4.032, 6.27, 19.473], [3.766, 4.419, 18.794], [7.683, 8.326, 23.441], [2.432, 5.74, 22.346], [0.683, 8.327, 23.443], [0.683, 3.076, 23.443], [7.684, 6.853, 22.053], [6.295, 8.434, 19.708], [0.682, 9.578, 21.858], [0.739, 9.588, 18.947], [0.684, 1.605, 22.053], [5.934, 7.181, 23.867], [0.684, 4.328, 21.86], [4.033, 4.391, 16.768], [9.431, 9.62, 23.814], [4.31, 2.312, 17.744], [7.08, 6.847, 17.642], [2.814, 0.573, 20.109], [9.432, 1.928, 23.867], [9.889, 2.951, 19.662], [4.184, 8.326, 23.444], [7.682, 1.603, 22.053], [0.761, 6.196, 16.458], [5.932, 5.74, 22.345], [8.178, 9.705, 17.631], [1.453, 2.439, 14.807], [5.892, 5.91, 20.241], [5.836, 3.107, 20.202], [2.433, 7.179, 23.869], [9.06, 8.255, 19.794], [5.932, 0.49, 22.342], [9.433, 7.179, 23.868], [7.44, 1.523, 18.568], [2.209, 5.748, 20.322], [4.181, 4.326, 21.862], [0.612, 7.89, 19.926], [7.682, 9.577, 21.857], [0.201, 2.708, 16.31], [4.181, 9.576, 21.86], [0.601, 1.288, 17.627], [2.43, 9.621, 23.817], [2.432, 0.491, 22.344], [0.683, 6.854, 22.054], [9.433, 0.491, 22.342], [5.933, 1.93, 23.868], [5.932, 4.372, 23.819], [9.391, 0.506, 20.28], [1.236, 8.16, 16.291], [7.683, 3.075, 23.443], [4.183, 1.604, 22.054], [8.647, 2.735, 13.374], [4.182, 6.852, 22.057], [7.681, 4.327, 21.86], [2.43, 4.371, 23.82], [7.738, 3.0, 19.801], [9.433, 5.74, 22.344], [7.616, 6.77, 19.572], [3.975, 0.447, 15.632], [9.311, 6.283, 16.427], [4.369, 9.548, 19.717], [4.011, 2.593, 19.711], [9.432, 4.369, 23.816], [0.234, 5.066, 14.514], [7.739, 9.998, 19.517], [5.933, 9.621, 23.816], [0.732, 1.227, 19.614], [0.653, 4.553, 19.551], [4.183, 3.075, 23.444], [4.128, 6.53, 17.504], [3.463, 8.337, 16.385], [2.612, 5.542, 15.677], [6.789, 1.206, 15.15], [2.995, 8.076, 19.666], [3.809, 3.283, 14.872], [1.928, 2.927, 19.829], [7.513, 5.469, 14.713], [7.644, 5.321, 16.774], [0.74, 6.582, 18.452], [2.113, -0.048, 13.699], [8.904, 3.6, 15.912], [8.934, 4.555, 14.062], [2.348, 4.62, 13.724], [9.547, 5.785, 20.272], [10.224, 9.71, 17.012], [6.261, 9.75, 12.508], [5.93, 4.48, 16.521], [0.868, 4.222, 17.44], [8.359, 1.116, 14.32], [6.072, 5.678, 11.259], [3.177, 1.45, 14.39], [5.804, 0.9, 17.086], [5.814, 0.409, 20.213]]}, "notes_on_the_results": {"known_limit": "Where our DFT code holds a lanthanide's 4f shell in the core, it uses pslibrary's PAW files with an added f projector. That projector was set by agreement with VASP, so a repeat in VASP isn't wholly independent. "}, "run_times": ["melt and quench of 2 cells with the learned potential PET-MAD, 64 runs (168 atoms): 2,017 to 6,355 s each on 4 vCPUs (AMD EPYC, Intel Xeon).", "r²SCAN relaxation in our DFT code, 128 runs (168 atoms): 111 to 1,017 s each on 16 vCPUs (AMD EPYC, Intel Xeon).", "HSE06 single point in our DFT code, 4 runs (168 atoms): 610 to 1,222 s each on 16 vCPUs (AMD EPYC, Intel Xeon)."]}